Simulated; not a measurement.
{"formula": "La5Ge3", "space_group": "P6_3/mcm", "property": "relaxed structure and ground state", "method": {"name": "PBEsol", "program": "dft", "in_general": "The crystal is relaxed with density functional theory in a plane-wave PAW code, using PBEsol, a GGA functional, with spin. DFT starts from a learned potential's guess (PET-MAD or PET-OMat) where that lies near the starting structure, and from the starting structure too where the guess goes far. A few collinear magnetic orders are tried wherever a moment survives, and the relaxation keeps the starting symmetry unless such an order lowers it. All this is at 0 K, for perfectly ordered crystals, without zero-point energy, spin–orbit coupling, a Hubbard U or long-range dispersion forces."}, "values": {"volume_Å3_per_atom": 29.13, "density_g_per_cm3": 6.5, "formation_energy_eV_per_atom": -0.693, "band_gap_eV": 0.0, "magnetic_order": "none"}, "structure": {"cell": {"a": 8.93, "c": 6.749}, "sites": [["La", "4d", "1/3", "2/3", 0], ["La", "6g", 0.2513, 0, 0.25], ["Ge", "6g", 0.6094, 0, 0.25]], "relaxed_in": "PBEsol", "starting_structure": "a calculated one from the Materials Project", "before_relaxation": {"space_group": "P6_3/mcm", "cell": {"a": 9.016, "c": 6.963}, "sites": [["La", "4d", "1/3", "2/3", 0], ["La", "6g", 0.2494, 0, 0.25], ["Ge", "6g", 0.6082, 0, 0.25]]}}, "notes_on_the_results": {"notes": ["Relaxed La₅Ge₃: space group P6_3/mcm, 16 atoms in the primitive cell, 29.13 Å³ per atom, 6.50 g/cm³", "Neighbours: La1 has 6 Ge at 3.23 Å and 8 La (2 at 3.37 and 6 at 3.80 Å). La2 has 5 Ge (2 at 3.06, 1 at 3.20 and 2 at 3.60 Å) and 6 La (4 at 3.80 and 2 at 3.89 Å). Ge has 9 La at 3.06 to 3.60 Å. The shortest Ge–Ge distance is 3.90 Å.", "Formation energy: −0.693 eV per atom, from double hcp La (space group P6_3/mmc) and Ge (space group Fd-3m).", "Magnetism: no moments. No lower state came from starting with parallel or opposed spins.", "Band gap (PBEsol): none, so it is a metal. The density of states at the Fermi level, averaged over about 0.1 eV, is 1.41 per eV per atom."]}, "run_times": {"this_calculation": ["PBEsol single point, 13 runs (16 atoms): from 15 s (96 k-points, light settings) to 2.1 min (96 k-points, spin-polarised, light settings) on 4 vCPUs, summing to 11 min.", "PBEsol single point, 4 runs (spin-polarised, light settings): from 20 s to 44 s (both of those: 32 atoms, 48 k-points) on 16 vCPUs, summing to 2.0 min.", "PBEsol relaxation (16 atoms, 150 k-points, 5 steps): 12 s on 16 vCPUs (AMD EPYC).", "PBEsol single point with band energies (16 atoms, 150 k-points, bands at 68 k-points): 13 s on 16 vCPUs (AMD EPYC).", "Together these used 82 vCPU-minutes."]}}